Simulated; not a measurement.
{"formula": "Nd2MgSnO6", "space_group": "P2_1/c", "property": "dielectric response", "method": {"name": "r²SCAN perturbation theory, at 0 K", "program": "our DFT code", "known_error": "In our tests against measurements, in r²SCAN, electronic permittivities of main-group and closed-shell compounds were typically 4% too high (65 crystals), and static ones under 20 were 4% off (85, mostly measured at room temperature); in oxides with 4f in the core, three electronic ones were within 7% and four static ones under 30 were 1 to 22% off."}, "notes": ["The indices and the reflectance, at normal incidence, hold well below the gap and above the vibrations, and the polarisability is by Clausius and Mossotti's relation. A single permittivity is a mean over directions, and the single index and the reflectance follow from the mean electronic permittivity. The principal indices are listed lowest first, and the birefringence is their spread.", "Tensors have x along a and y in the plane of a and b, and a Born tensor is that of the atom at its site's listed position, with a row for each direction of the field. An element's sites are numbered in the structure's order.", "The listed frequencies are harmonic, at Γ and transverse, with each degenerate set given once. Stability away from Γ wasn't calculated.", "The values leave out spin–orbit coupling.", "The remaining notes are on the crystal's structure and ground state.", "Nd is calculated as trivalent, with its 4f electrons held in the core, so their moment and levels are left out. Its PAW file is pslibrary's, regenerated with an added f projector that was set by agreement with VASP.", "The gap in r²SCAN is usually too narrow, but the 4f levels that are left out, above all Pr's and Tb's, can really lie inside a wide gap, and make the real one narrower still.", "The ground state's values with spin–orbit coupling are our DFT code's without it, plus the changes that VASP finds in r²SCAN, since our DFT code can't add it with our PAW files that hold 4f electrons in the core."], "values": {"static_permittivity": 17.1, "electronic_permittivity": 4.11, "ionic_permittivity": 12.9, "refractive_index": 2.03, "principal_refractive_indices": [2.0, 2.032, 2.05], "birefringence": 0.05, "reflectance_below_the_gap": 0.115, "electronic_polarisability_Å3_per_formula_unit": 15.4, "static_permittivity_tensor": [[18.2, 0, 0], [0, 15.9, 0], [0, 0, 17.1]], "electronic_permittivity_tensor": [[4.2, 0, 0.03], [0, 4.13, 0], [0.03, 0, 4.0]], "born_charges_e": [{"site": "Nd", "mean": 3.97, "tensor": [[4.18, 0.25, 0.11], [0.03, 4.05, 0.01], [-0.06, 0.14, 3.69]]}, {"site": "Mg", "mean": 2.21, "tensor": [[2.17, 0.09, -0.1], [0.04, 2.24, 0.07], [-0.01, 0.06, 2.2]]}, {"site": "Sn", "mean": 3.8, "tensor": [[3.8, -0.01, -0.13], [0.36, 3.78, -0.14], [0.35, 0.03, 3.84]]}, {"site": "O1", "mean": -2.31, "tensor": [[-2.4, -0.06, 0.01], [-0.06, -2.3, 0.01], [-0.06, -0.07, -2.24]]}, {"site": "O2", "mean": -2.32, "tensor": [[-2.19, 0.04, -0.19], [-0.01, -2.57, -0.25], [-0.2, -0.27, -2.21]]}, {"site": "O3", "mean": -2.34, "tensor": [[-2.57, 0.41, 0.19], [0.35, -2.19, 0.1], [0.15, 0.08, -2.26]]}], "infrared_active_frequencies_cm-1": [88, 113, 118, 160, 163, 168, 173, 187, 188, 252, 273, 273, 283, 296, 298, 320, 336, 345, 346, 357, 374, 375, 381, 396, 426, 477, 513, 558, 564, 566, 572, 585, 591], "permittivity_that_each_adds": [0.05, 0.13, 0.09, 2.28, 0.31, 1.69, 0.65, 0.14, 0.8, 0.02, 1.02, 0.45, 0.85, 0.01, 0.45, 0.44, 0.07, 0.38, 0.09, 0.37, 0.07, 0.55, 0.65, 0.83, 0.15, 0.01, 0.01, 0.01, 0.14, 0.01, 0.12, 0.0, 0.08], "other_optical_frequencies_cm-1": [109, 113, 132, 137, 145, 161, 211, 233, 267, 288, 315, 326, 370, 372, 426, 438, 440, 466, 478, 484, 518, 600, 645, 652], "highest_polar_longitudinal_frequency_cm-1": 655}, "structure": {"cell": {"a": 5.538, "b": 5.748, "c": 9.663, "beta": 124.67}, "sites": [["Nd", "4e", 0.2337, 0.056, 0.7494], ["Mg", "2a", 0, 0, 0], ["Sn", "2d", 0.5, 0, 0.5], ["O", "4e", 0.1494, 0.2003, 0.4471], ["O", "4e", 0.2464, 0.7045, 0.4453], ["O", "4e", 0.3533, 0.0347, 0.2514]], "relaxed_in": "r²SCAN", "starting_structure": "a calculated one from the Open Quantum Materials Database"}, "ground_state": {"method": "r²SCAN", "program": "our DFT code", "energy_above_hull_meV_per_atom": 0, "magnetic_order_without_4f_moments": "none"}, "notes_on_the_results": {"notes": ["Of the 12.9 that the ions add to the mean permittivity, 2.28 comes from the vibration at 160 cm⁻¹ (kinetic energy 38% Nd, 37% O and 21% Sn) and 1.69 from that at 168 cm⁻¹ (37% Nd, 36% Sn and 22% O). The lowest vibration that adds 0.1 or more is at 113 cm⁻¹ (77% Nd and 17% Sn), and adds 0.13. The polar vibrations' mean frequency, weighted by what each adds and taken over inverse squares, is 211 cm⁻¹.", "The lowest optical vibration's kinetic energy is 73% Nd, 14% Sn and 12% O, and the highest one's 100% O.", "The structure's symmetry forbids piezoelectricity."]}, "run_times": {"this_property": ["Our DFT code, r²SCAN DFPT Γ-point phonons, permittivity and Born charges with their ground state (20 atoms, 36 k-points, 144-point k-mesh for the field's response in a reduced basis): 9.2 min on 16 vCPUs (AMD EPYC)."]}}